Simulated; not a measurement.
{"formula": "CsRbPdH2", "space_group": "R3m", "property": "spin–orbit splittings at the band edges", "method": {"name": "r²SCAN with spin–orbit coupling", "program": "dft", "known_error": "In our tests on 11 semiconductors with no atom heavier than tellurium, r²SCAN's split-off energies were typically 5% under the measured ones (in Carrier and Wei, arXiv:cond-mat/0403409), while its gaps are usually too narrow, and its spin splittings have had only one test against measurement (Sakano et al., arXiv:1205.3005)."}, "notes": ["The bands, and so the gap, were made self-consistent with spin–orbit coupling, with no atom moved.", "Coordinates of k are in the reciprocal axes of the conventional cell.", "The remaining notes are on the crystal's structure and ground state.", "The gap in r²SCAN+rVV10 is typically 20 to 30% too narrow, by our tests."], "structure": {"cell": {"a": 5.318, "c": 18.25}, "sites": [["Cs", "3a", 0, 0, 0], ["Rb", "3a", 0, 0, 0.4962], ["Pd", "3a", 0, 0, 0.7444], ["H", "3a", 0, 0, 0.6516], ["H", "3a", 0, 0, 0.8355]], "relaxed_in": "r²SCAN+rVV10", "starting_structure": "a calculated one from the Open Quantum Materials Database"}, "values": {"r²SCAN_gap_without_the_coupling_eV": 2.18, "r²SCAN_gap_with_the_coupling_eV": 2.13, "valence_top_at": "near k = (0.29, 0.35, 1.03)", "conduction_bottom_at": "near k = (0, 0.41, 0.11)", "valence_spin_splitting_meV": 47, "conduction_spin_splitting_meV": 5}, "ground_state": {"method": "r²SCAN+rVV10", "program": "dft", "energy_above_hull_meV_per_atom": 28, "magnetic_order": "none"}, "notes_on_the_results": {"notes": ["Without the coupling, neither edge is a threefold level that lies clear of the other bands, so no split-off energy is given.", "Spins at the valence edge: the band's two branches lie 47 meV apart. The edge is a valley away from the k-points at which time reversal makes them meet, so it has no linear coefficient. Of such points the band comes nearest to the edge at the zone-boundary point k = (0, 0.5, 1), 64 meV lower, near which its branches part by 2αk, with α of 0.10 eV Å across [1 2 3] and next to nothing along it.", "Spins at the conduction edge: the band's two branches lie 5.4 meV apart. The edge is a valley away from the k-points at which time reversal makes them meet, so it has no linear coefficient. Of such points the band comes nearest to the edge at the zone-boundary point k = (0.5, 0, 0.5), 109 meV higher, near which its branches part by 2αk, with α of 0.10 eV Å along [0 1 0], under 0.05 roughly along [3 1 −1], and next to nothing at right angles to both."]}, "run_times": {"this_property": ["r²SCAN single point, 2 runs (5 atoms): 8 s (108 k-points) and 8 s (245 k-points) on 4 vCPUs.", "r²SCAN single point with band energies, 3 runs (5 atoms, 108 k-points): from 7 s (bands at 31 k-points) to 8 s (bands at 53 k-points) on 4 vCPUs, summing to 23 s.", "r²SCAN+SOC single point with band energies (5 atoms, 108 k-points, with a search for the band edges over many further k-points): 13 s on 16 vCPUs (Intel Xeon).", "Together these used 6.1 vCPU-minutes."]}}